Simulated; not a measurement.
{"series": "SiCl4* → SiCl3* + Cl* on C54-TiSi₂(111)", "what_changes": "the layer that covers the face", "about": "These values are gathered from the members' own records, and the series may have further members that aren't given here. A pair of members is compared in the methods that have both. The methods disagree on it if two put it in opposite orders, each by more than any stated margin, and it's otherwise too close to tell if one is within that margin. Signs are counted likewise. A percentage is null where the mean size is within the margin. Agreement between methods doesn't show that they're right.", "quantities": [{"quantity": "the top above the free molecule, in eV", "methods_and_checks": ["Plane-wave PAW DFT. rev-vdW-DF2 made the structures and vibrations, from starts that learned potentials proposed, and r²SCAN+rVV10, optB88-vdW and RPBE are single points on those structures. optB88-vdW is close kin to rev-vdW-DF2, so their agreement shows little. RPBE has no dispersion, so it binds large fragments too weakly, to the slab and to each other. A star marks what is adsorbed. Energies are electronic, with no zero-point energy unless they say so. PET-MAD ran with D3 dispersion. A covered cell keeps its whole layer, and no barrier to getting through that is counted. Against 15 barriers of small molecules on Ru, Rh, Ir and NiAl, derived from measurements (three are those of functionals that match molecular beams, one of them RPBE), the mean absolute error was 0.41 eV (46% of the mean size) in rev-vdW-DF2, 0.50 (55%) in r²SCAN+rVV10, 0.35 (39%) in optB88-vdW and 0.16 (18%) in RPBE. On average rev-vdW-DF2 put the 7 from the gas 0.56 eV (77%) too low, the 5 splittings on the surface 0.29 eV (31%) too low and the 3 recombinations 0.28 eV (22%) too high. In rev-vdW-DF2, 29 differences between them of over 0.2 eV (0.87 on average) were 58% off, and 86% had the right sign. So rev-vdW-DF2 missed our pass mark (0.2 eV and 25%, with differences under 50% off and 85% right in sign). RPBE met it. Trends between faces are barely tested. No measured case had a halogen, a precursor or a large ligand, or was on Mo or a silicide. That check is of clean faces. Among spectators only two values were checked, water's binding among O on Ru and CO's barrier to burning among O on Rh (with 0.44 of a layer, against the measured 0.5), and the mean absolute error was 0.18 eV (20% of the mean size) in rev-vdW-DF2, 0.33 (37%) in r²SCAN+rVV10, 0.18 (21%) in optB88-vdW and 0.27 (30%) in RPBE. These are too few for a pass."], "members": [{"member": "none", "rev-vdW-DF2": 0.22, "r²SCAN+rVV10": 0.36, "optB88-vdW": 0.17, "RPBE": 1.13}, {"member": "C6H6*, 3 in the cell, or 1.7 a nm² (C6H6 is benzene, C6H6)", "rev-vdW-DF2": 0.02, "r²SCAN+rVV10": 0.17, "optB88-vdW": -0.12, "RPBE": 1.03}, {"member": "(Cp)*, 6 in the cell, or 3.3 a nm² (Cp is cyclopentadienyl, C5H5)", "rev-vdW-DF2": 0.66, "r²SCAN+rVV10": 1.0, "optB88-vdW": 0.5, "RPBE": 2.28}, {"member": "N(CH3)2*, 5 in the cell, or 3.7 a nm²", "note": "Its own record lists doubts.", "rev-vdW-DF2": 0.82, "r²SCAN+rVV10": 1.05, "optB88-vdW": 0.64, "RPBE": 2.36}, {"member": "I*, 8 in the cell, or 5.9 a nm²", "note": "The reactants are still whole on both sides of this saddle, so it only changes how they're bound. Its own record lists doubts. ", "r²SCAN+rVV10": 1.77, "optB88-vdW": 1.32, "RPBE": 3.06}, {"member": "Si*, 12 in the cell, or 8.8 a nm²", "note": "The reactants are still whole on both sides of this saddle, so it only changes how they're bound. ", "rev-vdW-DF2": 0.24, "r²SCAN+rVV10": 0.38, "optB88-vdW": 0.14, "RPBE": 1.25}, {"member": "F*, 18 in the cell, or 13.2 a nm²", "note": "Its own record lists doubts. ", "r²SCAN+rVV10": 1.54, "optB88-vdW": 1.26, "RPBE": 2.64}]}]}